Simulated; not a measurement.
{"formula": "Sc3Si", "space_group": "P4_2/n", "property": "surface energy and work function", "of": {"face": "(1 0 0)", "termination": "Sc, with Si at 0.11 Å beneath it as cut"}, "method": {"name": "r²SCAN on a slab", "program": "dft", "known_error": "In our r²SCAN tests on four faces of Fe and Ni, work functions were 0.25 to 1.0 eV too low, and Fe's mean surface energy matched measurement; other magnets' are untested."}, "notes": ["The slab was started in the crystal's magnetic order, and no other was tried at the face.", "The surface stress is rough: in our test on one face of a metal, it went from 0.8 to 1.9 N/m with the mesh and the thickness.", "The cut breaks 28.9 Sc–Sc (3.15 to 3.60 Å) and 12.8 Sc–Si (2.77 to 2.89 Å) bonds per nm², for the two new faces together.", "The slab is bare and stoichiometric. A learned potential (PET-OMat) chose its cut and starting positions, from which r²SCAN relaxed it. A reconstruction may have been missed, and no other thickness was tried."], "caution": "The crystal's structure or ground state is in some doubt; see the notes after the results.", "structure": {"origin_choice": 2, "cell": {"a": 11.06, "c": 5.64}, "sites": [["Sc", "8g", 0.034, 0.5834, 0.2279], ["Sc", "8g", 0.1114, 0.2106, 0.0313], ["Sc", "8g", 0.1344, 0.6651, 0.7147], ["Si", "8g", 0.0484, 0.2006, 0.5341]], "relaxed_in": "r²SCAN", "starting_structure": "a calculated one from the Alexandria database", "slab": {"atoms": 32, "thickness_A": 11.1, "surface_cell": {"a": 5.64, "b": 11.06, "gamma": 90.0}}}, "values": {"surface_energy_J_per_m2": 1.36, "work_function_eV": 3.35, "tensile_surface_stress_averaged_over_directions_N_per_m": 1.0, "outer_atoms_move_out_from_slab_middle_A": {"Sc": -0.1}}, "ground_state": {"method": "r²SCAN", "program": "dft", "energy_above_hull_meV_per_atom": 36, "magnetic_order": "ferromagnetic", "kind_of_order_is_decided_in_this_method": false}, "notes_on_the_results": {"notes": ["The remaining notes are on the crystal's structure and ground state.", "The magnetic order is undecided, since the lowest states are too close to rank with confidence. DFT often gives a metal weak moments that the real one lacks, so this one's may not be real."]}, "run_times": {"this_property": ["The learned potential PET-OMat, first guess at the structure, which DFT may not use (32 atoms): 11 s on 4 vCPUs (AMD EPYC).", "The learned potential PET-OMat, screening and relaxations of candidate slabs, 4 runs (at most 96 atoms): from 46 s (1 face) to 3.5 min (12 faces) on 16 vCPUs, summing to 7.0 min.", "r²SCAN relaxation in a fixed cell (64 atoms, 21 k-points, spin-polarised, cell with vacuum, 5 steps): 15 s on one H100 GPU.", "r²SCAN relaxation in a fixed cell, 3 runs (spin-polarised, cell with vacuum): from 5.7 min (32 atoms, 28 k-points, 6 steps) to 11 min (64 atoms, 16 k-points, 8 steps) on 16 vCPUs, summing to 22 min.", "r²SCAN single point, 7 runs (spin-polarised): from 2.6 min (32 atoms, 300 k-points) to 10 min (64 atoms, 25 k-points, cell with vacuum) on 16 vCPUs, summing to 42 min.", "Together these used 19 vCPU-hours and 15 s of an H100.", "These runs were for 4 cuts of its faces together."]}}